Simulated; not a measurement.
{"material": "amorphous SiO₂/largely crystalline HfO₂ with an oxide layer of Cs", "family": "dipole layers between amorphous silica and largely crystalline hafnia", "design": {"dopant": "Cs", "codopant": null, "share": 50}, "added_cations_1e14_per_cm2": {"Cs": 7.26}, "method": "Learned potentials made this structure. NEP89 quenched the two films, and PET-MAD relaxed them, and then, with every mass set to 25 u, melted the middle of the stack at 5000 K, held it at 3200 K for 4.5 ps, cooled it to 1400 K in 9 ps and then to 100 K, and relaxed it. r²SCAN at 500 eV (PAW, Γ point, dipole correction) then relaxed it for up to 12 steps, towards 0.12 eV/Å. Atoms tagged 0 stayed where the potentials put them, and those tagged 2 moved as one body. The undoped stacks' and crystalline oxides' values were calculated beforehand in the DFT code, with the same PAW files. A threshold shift is the vacuum step of a blank, which is the same stack with a layer of HfO₂, less this stack's.", "check_against_measurements": "This method missed its check: for six elements, differences between mean shifts were 0.32 V off, where 0.25 was allowed and predicting no change gives 0.44. That supports a large change's direction, and not its size. The other quantities are unchecked. No measured shift was compared for Cs.", "limits": "There is no silicon channel, gate metal or fixed charge, and the layer was put at the interface by hand. The potentials have no explicit long-range electrostatics. PET-MAD's energies favour large dipoles more than r²SCAN's do, so it probably exaggerates differences between layers. The slab's free faces can set its gap. The melt's height is fixed by an assumed volume for each oxide, which the added thickness mostly repeats.", "note": "This is one small glass. Its step scatters from glass to glass by 0.6 to 1.2 V, depending on the layer, so only the mean of many is a prediction. A state's shares are as the DFT code divides it among the atoms, and another division would give other shares.", "zero_of_the_shifts": "The blank only adds HfO₂ to HfO₂, which should shift nothing, yet its vacuum step lies 0.26 ± 0.05 V from that of the stack with no layer, for an unknown cause. So the zero of these shifts is unsure by about that much, and those from the blank were mostly more negative than the measured ones.", "threshold_shift_of_all_cells_V": {"mean": -2.41, "standard_error": 0.131, "cells": 118, "mean_from_the_stack_with_no_layer": -2.133}, "left_out_of_the_mean_because": "the gap was under 0.2 eV", "r2SCAN": {"vacuum_step_hafnia_less_silica_eV": 2.097, "slab_gap_eV": 0.092, "highest_filled_state_shares": {"O": 0.77, "Si": 0.11, "Hf": 0.0, "Cs": 0.11}, "lowest_empty_state_shares": {"O": 0.52, "Si": 0.44, "Hf": 0.0, "Cs": 0.03}, "threshold_shift_V": -3.364, "largest_force_left_eV_per_angstrom": 0.083, "dopants": {"Cs": {"effective_coordination_number": 3.71, "oxygen_bond_angstrom": 2.88, "share_of_its_oxygens_on_Si": 0.25, "share_of_its_oxygens_on_Hf": 0.7}}, "Si_O_Si_bridges": 46, "oxygens_on_one_Si": 3, "O_O_bonds": 0}, "structure_from_the_learned_potentials": {"cell_angstrom": [10.5, 10.5, 30.0], "elements": "O O Si O O O O O O Si Si O Si Si Si O O O Si O O O Si O O O Si Si O O Si O O O Si O Si O O Si O O O O O Si O Si O Si Si O O Si Si Si O O O O O Si O O O O Si Si O O O O Hf O O Hf Hf O O Hf O O O Hf O O O O O O O O O Hf O O O Hf Hf O O Hf O Hf O O Hf O Hf O Hf O O O Hf O Hf Hf O O O O O Hf Hf O Hf Hf Hf Hf O O O O O O Hf O O O O Hf O O Cs Cs O Cs O O O Cs Cs Cs Cs Cs", "tags": "011110111000001011111011111000010110111000100010011000110110111011010101211221211111222112112222112221111222212121111222221121121111112211222222111111111111", "positions_angstrom": [[4.499, 5.243, 7.838], [2.075, 2.514, 9.416], [7.175, 4.611, 11.412], [4.7, 9.788, 14.408], [2.008, 7.94, 10.626], [5.368, 9.921, 7.668], [7.898, 6.388, 14.208], [8.014, 1.694, 11.006], [0.37, 7.376, 8.299], [0.792, 3.009, 8.489], [7.914, 2.068, 6.215], [8.447, 5.785, 8.348], [2.76, 0.124, 5.474], [0.438, 2.083, 5.704], [9.508, 6.779, 9.057], [2.792, 8.955, 5.061], [2.406, 5.916, 9.121], [8.81, 8.076, 9.638], [1.273, 6.895, 9.595], [8.917, 8.015, 12.297], [10.138, 10.025, 11.081], [0.823, 3.657, 5.32], [3.57, 8.466, 10.518], [5.954, 1.013, 9.677], [7.5, 9.686, 10.776], [8.689, 4.054, 11.544], [2.794, 1.633, 10.505], [3.788, 9.513, 7.862], [1.086, 4.467, 7.77], [6.609, 2.054, 5.209], [2.963, 7.455, 5.892], [4.482, 7.304, 9.799], [4.731, 3.863, 5.584], [6.449, 3.98, 10.04], [3.986, 5.836, 9.25], [4.02, 1.155, 5.056], [5.09, 3.639, 10.933], [10.47, 6.126, 10.272], [4.146, 8.938, 11.92], [8.201, 5.135, 6.891], [9.337, 1.757, 5.461], [6.716, 5.608, 6.322], [10.45, 2.092, 11.808], [8.079, 3.522, 6.919], [2.84, 0.066, 7.093], [6.01, 0.874, 8.084], [7.16, 6.188, 11.627], [5.057, 2.26, 5.742], [9.622, 5.495, 6.121], [9.275, 2.679, 10.878], [6.831, 0.602, 10.98], [3.342, 8.028, 7.369], [1.396, 0.926, 5.014], [5.08, 5.308, 6.309], [0.435, 0.535, 12.12], [7.603, 7.194, 12.898], [7.493, 1.018, 7.405], [2.019, 0.65, 11.439], [5.948, 3.877, 12.332], [1.676, 6.366, 5.908], [4.084, 4.806, 10.512], [5.307, 9.512, 12.999], [9.961, 2.982, 9.428], [4.261, 6.503, 5.511], [3.492, 9.756, 9.474], [6.442, 8.338, 13.04], [0.707, 5.04, 6.258], [8.91, 8.957, 10.987], [0.707, 1.94, 7.286], [4.147, 2.282, 11.016], [5.08, 1.998, 7.355], [5.903, 0.418, 12.286], [9.08, 4.673, 23.447], [5.552, 10.196, 21.35], [2.038, 2.188, 21.192], [3.829, 2.086, 24.552], [7.329, 2.087, 24.554], [3.572, 2.386, 19.189], [5.578, 6.035, 24.927], [2.103, 8.858, 19.767], [2.09, 10.164, 21.323], [9.108, 8.966, 17.458], [5.559, 7.463, 21.214], [9.056, 8.918, 19.362], [0.325, 8.809, 23.171], [9.082, 3.231, 24.976], [3.828, 8.809, 23.168], [0.501, 7.684, 19.233], [7.434, 4.92, 19.296], [3.833, 6.087, 22.969], [3.849, 7.684, 19.264], [5.572, 2.155, 20.792], [7.323, 8.808, 23.169], [9.073, 9.921, 23.454], [7.327, 6.089, 22.969], [9.074, 0.787, 24.927], [2.073, 4.921, 21.331], [0.327, 6.349, 20.812], [5.576, 9.925, 23.457], [7.333, 3.558, 23.161], [2.078, 3.228, 24.97], [0.302, 1.017, 20.837], [0.306, 2.447, 19.254], [5.655, 3.658, 19.299], [9.08, 4.933, 21.336], [0.329, 6.089, 22.967], [5.581, 4.675, 23.446], [5.577, 0.79, 24.933], [0.326, 7.332, 24.557], [7.196, 10.166, 19.33], [3.827, 7.333, 24.557], [0.45, 10.185, 19.32], [9.073, 8.477, 24.981], [5.591, 4.944, 21.222], [9.098, 3.628, 19.786], [2.113, 7.432, 21.175], [7.301, 6.304, 20.791], [0.327, 2.086, 24.551], [2.076, 6.033, 24.923], [3.831, 3.557, 23.159], [2.077, 0.786, 24.924], [0.325, 0.838, 22.968], [9.067, 7.399, 20.86], [7.344, 1.062, 20.784], [7.323, 7.333, 24.558], [3.84, 10.157, 19.322], [2.047, 3.61, 19.776], [2.076, 9.92, 23.452], [5.556, 8.88, 19.814], [3.863, 6.252, 20.843], [7.126, 7.674, 19.214], [9.099, 2.212, 21.194], [7.542, 2.419, 19.194], [9.083, 10.197, 21.213], [3.835, 0.838, 22.97], [2.077, 8.476, 24.98], [3.816, 1.096, 20.79], [1.62, 5.892, 15.182], [7.324, 0.839, 22.971], [0.329, 3.558, 23.157], [5.574, 8.48, 24.986], [2.081, 4.672, 23.446], [9.077, 6.035, 24.925], [5.58, 3.233, 24.972], [2.044, 8.436, 14.206], [6.746, 8.321, 16.241], [5.511, 3.584, 17.398], [3.808, 5.85, 16.68], [0.323, 4.919, 19.351], [0.448, 0.184, 13.62], [3.738, 4.886, 19.356], [10.315, 0.759, 16.637], [4.301, 1.113, 16.714], [7.203, 3.759, 15.28], [0.749, 4.962, 12.982], [9.927, 6.266, 16.793]]}, "structure_after_r2SCAN": {"cell_angstrom": [10.5, 10.5, 30.0], "elements": "O O Si O O O O O O Si Si O Si Si Si O O O Si O O O Si O O O Si Si O O Si O O O Si O Si O O Si O O O O O Si O Si O Si Si O O Si Si Si O O O O O Si O O O O Si Si O O O O Hf O O Hf Hf O O Hf O O O Hf O O O O O O O O O Hf O O O Hf Hf O O Hf O Hf O O Hf O Hf O Hf O O O Hf O Hf Hf O O O O O Hf Hf O Hf Hf Hf Hf O O O O O O Hf O O O O Hf O O Cs Cs O Cs O O O Cs Cs Cs Cs Cs", "tags": "011110111000001011111011111000010110111000100010011000110110111011010101211221211111222112112222112221111222212121111222221121121111112211222222111111111111", "positions_angstrom": [[4.499, 5.243, 7.838], [2.078, 2.652, 9.441], [7.239, 4.67, 11.375], [4.729, 9.794, 14.398], [1.998, 7.912, 10.597], [5.368, 9.921, 7.668], [7.813, 6.378, 14.092], [7.975, 1.77, 11.032], [0.363, 7.322, 8.289], [0.792, 3.009, 8.489], [7.914, 2.068, 6.215], [8.447, 5.785, 8.348], [2.76, 0.124, 5.474], [0.438, 2.083, 5.704], [9.51, 6.761, 9.09], [2.792, 8.955, 5.061], [2.426, 5.905, 9.096], [8.854, 8.083, 9.643], [1.278, 6.858, 9.589], [8.877, 8.117, 12.297], [10.186, 10.057, 11.05], [0.823, 3.657, 5.32], [3.546, 8.465, 10.522], [5.945, 1.049, 9.664], [7.563, 9.77, 10.654], [8.746, 4.106, 11.513], [2.879, 1.661, 10.423], [3.788, 9.513, 7.862], [1.086, 4.467, 7.77], [6.609, 2.054, 5.209], [2.963, 7.455, 5.892], [4.487, 7.326, 9.792], [4.731, 3.863, 5.584], [6.476, 4.004, 10.03], [4.006, 5.861, 9.258], [4.02, 1.155, 5.056], [5.136, 3.705, 10.966], [10.483, 6.087, 10.267], [4.079, 8.983, 11.91], [8.201, 5.135, 6.891], [9.337, 1.757, 5.461], [6.716, 5.608, 6.322], [10.43, 2.087, 11.834], [8.079, 3.522, 6.919], [2.84, 0.066, 7.093], [6.01, 0.874, 8.084], [7.231, 6.258, 11.465], [5.057, 2.26, 5.742], [9.622, 5.495, 6.121], [9.288, 2.696, 10.896], [6.836, 0.632, 10.967], [3.342, 8.028, 7.369], [1.396, 0.926, 5.014], [5.08, 5.308, 6.309], [0.513, 0.548, 12.099], [7.572, 7.223, 12.803], [7.493, 1.018, 7.405], [2.045, 0.746, 11.398], [6.012, 3.995, 12.334], [1.676, 6.366, 5.908], [4.134, 4.874, 10.533], [5.262, 9.505, 12.969], [9.943, 2.947, 9.406], [4.261, 6.503, 5.511], [3.475, 9.705, 9.443], [6.372, 8.319, 12.891], [0.707, 5.04, 6.258], [8.943, 9.015, 10.968], [0.707, 1.94, 7.286], [4.158, 2.403, 11.083], [5.08, 1.998, 7.355], [5.913, 0.396, 12.257], [9.733, 4.765, 23.052], [6.214, 10.29, 20.941], [2.691, 2.288, 20.799], [4.482, 2.178, 24.157], [7.982, 2.179, 24.159], [4.276, 2.523, 18.864], [6.231, 6.127, 24.532], [2.762, 8.956, 19.379], [2.742, 10.268, 20.92], [9.806, 9.008, 17.061], [6.209, 7.554, 20.808], [9.739, 8.988, 18.991], [0.978, 8.902, 22.776], [9.734, 3.323, 24.581], [4.481, 8.901, 22.773], [1.166, 7.769, 18.827], [8.09, 4.99, 18.906], [4.485, 6.179, 22.574], [4.502, 7.788, 18.857], [6.255, 2.241, 20.412], [7.976, 8.9, 22.774], [9.726, 10.014, 23.059], [7.979, 6.181, 22.574], [9.727, 0.879, 24.532], [2.728, 5.03, 20.929], [0.986, 6.44, 20.423], [6.229, 10.017, 23.062], [7.986, 3.651, 22.766], [2.73, 3.32, 24.575], [0.968, 1.107, 20.45], [0.964, 2.538, 18.87], [6.26, 3.723, 18.933], [9.725, 5.037, 20.946], [0.982, 6.181, 22.572], [6.234, 4.767, 23.05], [6.23, 0.882, 24.538], [0.978, 7.424, 24.162], [7.876, 10.244, 18.916], [4.48, 7.425, 24.162], [1.112, 10.287, 18.904], [9.726, 8.569, 24.586], [6.226, 5.03, 20.794], [9.746, 3.712, 19.429], [2.769, 7.538, 20.779], [7.946, 6.382, 20.391], [0.98, 2.178, 24.156], [2.729, 6.125, 24.528], [4.484, 3.649, 22.764], [2.73, 0.878, 24.529], [0.978, 0.93, 22.573], [9.721, 7.484, 20.444], [8.011, 1.138, 20.384], [7.976, 7.425, 24.163], [4.491, 10.275, 18.918], [2.694, 3.72, 19.405], [2.729, 10.012, 23.057], [6.212, 8.969, 19.418], [4.512, 6.353, 20.442], [7.779, 7.747, 18.804], [9.753, 2.296, 20.817], [8.222, 2.484, 18.78], [9.752, 10.276, 20.796], [4.487, 0.93, 22.575], [2.729, 8.568, 24.585], [4.482, 1.185, 20.419], [2.029, 5.873, 14.928], [7.977, 0.931, 22.576], [0.982, 3.65, 22.762], [6.227, 8.572, 24.591], [2.733, 4.764, 23.05], [9.73, 6.127, 24.53], [6.232, 3.325, 24.577], [1.953, 8.697, 15.178], [7.318, 8.862, 15.985], [6.093, 3.638, 17.014], [4.57, 6.052, 16.251], [0.96, 5.009, 18.966], [0.555, 0.175, 13.594], [4.368, 5.011, 18.929], [10.408, 1.129, 16.494], [4.281, 1.492, 16.301], [7.743, 3.62, 15.001], [1.591, 4.791, 12.808], [10.144, 6.198, 16.555]]}, "run_times": ["melt and quench of 2 cells with the learned potential PET-MAD, 64 runs (156 atoms): 2,062 to 5,764 s each on 4 vCPUs (AMD EPYC, Intel Xeon).", "r²SCAN relaxation, 125 runs (156 atoms): 145 to 1,074 s each on 16 vCPUs (AMD EPYC, Intel Xeon).", "HSE06 single point, 4 runs (156 atoms): 440 to 993 s each on 16 vCPUs (AMD EPYC, Intel Xeon)."]}